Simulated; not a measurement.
{"formula": "Cr3MnGa2", "space_group": "P4mm", "property": "magnetic ground state among collinear orders", "method": {"name": "r²SCAN", "program": "dft", "known_error": "On metals of V to Ni other than oxides and halides in our tests, it told rightly whether a magnet has a net moment or is an antiferromagnet in 82 of 96, made strong magnets' net moments 14% too large on average, and gave moments to 13 of 22 that have no magnetic order. Its competing phases and elements may have used any of our builds. Put on one zero, their energies agreed within 0.13 meV per atom in nine of ten, but about one magnetic run in fifty ended in another state."}, "notes": ["The moments are spins alone, and a site's is that within a sphere whose radius is about 0.4 of its atom's shortest bond.", "A label such as Cr1 counts that element's sites, in the structure's order.", "Moments that are too large can reverse the polarisation's sign, as they do in iron.", "r²SCAN puts the magnetic metals Cr, Fe and Co too low in energy beside many of their compounds, so one that has been made can seem unstable, most of all where that element is among its competing phases.", "In our tests r²SCAN made most magnetic metals' net moments too large, a few by over half. A weak moment can be several times too large, and even a large one may not be real.", "r²SCAN's large moments on Cr made several metals' volumes over 5% too large in our tests."], "caution": "Some of these results are doubtful; see the notes after them.", "structure": {"cell": {"a": 3.088, "c": 8.771}, "sites": [["Cr", "1a", 0, 0, 0], ["Cr", "1a", 0, 0, 0.3425], ["Cr", "1b", 0.5, 0.5, 0.4975], ["Mn", "1b", 0.5, 0.5, 0.8399], ["Ga", "1a", 0, 0, 0.6703], ["Ga", "1b", 0.5, 0.5, 0.1727]], "relaxed_in": "r²SCAN", "starting_structure": "a calculated one, made by putting other elements into a structure from the Materials Project or the Crystallography Open Database and relaxing it with the learned potential PET-OMat"}, "values": {"magnetic_order": "ferrimagnetic", "kind_of_order_is_decided_in_this_method": false, "net_moment_μB_per_formula_unit": 0.52, "magnetisation_T": 0.073, "site_moments_μB": {"Cr1": -2.95, "Cr2": -2.73, "Cr3": 2.85, "Mn": 3.47, "Ga1": -0.1, "Ga2": 0.11}, "spin_polarisation_at_fermi_level_percent": -12, "list_of_orders": [{"order": "the ground state's order (spins opposed in all of the Cr2–Cr3 pairs at 2.57 Å, all of the Cr1–Mn pairs at 2.60 Å, none of the Cr3–Mn pairs at 3.00 Å, none of the Cr1–Cr2 pairs at 3.00 Å and none at 5.77 Å)", "energy_meV_per_magnetic_atom": 0}, {"order": "spins opposed in all of the Cr2–Cr3 pairs at 2.57 Å, all of the Cr1–Mn pairs at 2.60 Å, all of the Cr3–Mn pairs at 3.00 Å, none of the Cr1–Cr2 pairs at 3.00 Å and all at 5.77 Å", "energy_meV_per_magnetic_atom": 39}, {"order": "spins opposed in all of the Cr2–Cr3 pairs at 2.57 Å, all of the Cr1–Mn pairs at 2.60 Å, none of the Cr3–Mn pairs at 3.00 Å, all of the Cr1–Cr2 pairs at 3.00 Å and none at 5.77 Å", "energy_meV_per_magnetic_atom": 45}]}, "ground_state": {"method": "r²SCAN", "program": "dft", "energy_above_hull_meV_per_atom": 39}, "notes_on_the_results": {"notes": ["By their coarse meshes of k-points, the list's energies can be several meV off.", "The polarisation is averaged over about 0.1 eV, and is negative since it favours the minority spin.", "In a separate calculation of its elastic constants at 0 K, a strain lowered the structure's energy, so it came out mechanically unstable. These values are for it undistorted.", "The magnetic order is undecided, since the lowest states are too close to rank with confidence. One of them has opposed spins and no net moment, and the values are for another. Spins are opposed in all of the Cr2–Cr3 pairs at 2.57 Å and in all of the Cr1–Mn pairs at 2.60 Å.", "This is the lowest state found from 32 collinear starts. The list's distances and energies, per Cr or Mn atom, are from rougher runs with fewer k-points, on the structure relaxed from parallel spins. Some spins of a parallel start turned over by themselves, so there is no relaxed parallel state to compare with. The list leaves out further states, from +83 up."]}}